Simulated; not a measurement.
{"formula": "Ba2MnSbSe5", "space_group": "Cmc2_1", "property": "relaxed structure and formation energy", "method": {"name": "r²SCAN+rVV10", "program": "dft"}, "notes": ["A learned potential took the relaxation's first steps, and DFT finished it. No distortion of lower symmetry was looked for, except any that an order of spins or orbitals brings, so the crystal may be unstable against one.", "The values with spin–orbit coupling rest on a further run, with no atom moved and the spins started along c. All the others leave it out.", "The hull is built from a list of measured and predicted phases of these elements, in the same method. Most of those were relaxed by a learned potential and then loosely by DFT, which in a few left the potential's cell as it was.", "In our tests the cohesive energies of 22 transition metals missed by 0.4 eV per atom on average, and a compound carries its elements' errors in proportion.", "The states at the Fermi level are averaged over about 0.1 eV.", "A label such as Ba1 counts that element's sites, in the structure's order.", "Our list of phases has no other structure of this formula, so none was compared.", "Without a U, r²SCAN+rVV10 can turn an insulating sulfide or selenide with moments into a metal, as r²SCAN did GaV₄S₈ in our tests, though most such metals had no gap in HSE06 either.", "r²SCAN+rVV10 can give a metal moments that are too large, or that the real one lacks, and can choose the wrong order."], "structure": {"cell": {"a": 4.326, "b": 18.54, "c": 13.016}, "sites": [["Ba", "4a", 0, 0.1146, 0], ["Ba", "4a", 0, 0.1293, 0.3651], ["Mn", "4a", 0, 0.4487, 0.2653], ["Sb", "4a", 0, 0.2052, 0.662], ["Se", "4a", 0, 0.0259, 0.6822], ["Se", "4a", 0, 0.2902, 0.0201], ["Se", "4a", 0, 0.3168, 0.3154], ["Se", "4a", 0, 0.3451, 0.6808], ["Se", "4a", 0, 0.4928, 0.9304]], "relaxed_in": "r²SCAN+rVV10", "before_relaxation": {"source": "a calculated one from the Alexandria database", "space_group": "Cmc2_1", "cell": {"a": 4.349, "b": 18.796, "c": 13.372}, "sites": [["Ba", "4a", 0, 0.1167, 0], ["Ba", "4a", 0, 0.1287, 0.3605], ["Mn", "4a", 0, 0.4493, 0.2711], ["Sb", "4a", 0, 0.2025, 0.6589], ["Se", "4a", 0, 0.0245, 0.6934], ["Se", "4a", 0, 0.2919, 0.0181], ["Se", "4a", 0, 0.3203, 0.312], ["Se", "4a", 0, 0.3427, 0.6787], ["Se", "4a", 0, 0.4934, 0.9307]]}}, "values": {"formation_energy_eV_per_atom": -1.35, "energy_above_hull_meV_per_atom": 52, "cohesive_energy_eV_per_atom": 4.04, "band_gap_eV": 0.0, "states_at_fermi_level_per_eV_per_atom": 0.41, "unenhanced_sommerfeld_coefficient_mJ_per_K2_per_mol_of_atoms": 0.96, "density_g_per_cm3": 5.38, "volume_Å3_per_atom": 29.0, "magnetic_order": "ferromagnetic", "kind_of_order_is_decided_in_this_method": true, "net_moment_μB_per_formula_unit": 4.0, "formation_energy_with_spin_orbit_eV_per_atom": -1.348, "band_gap_with_spin_orbit_eV": 0.0, "states_at_fermi_level_with_spin_orbit_per_eV_per_atom": 0.4, "dimensions_of_bonding": 3, "is_polar": true, "nearest_neighbours_Å": {"Mn–Se": 2.41, "Sb–Se": 2.61, "Ba–Se": 3.24}, "neighbours": {"Ba1 and Ba2": "8 Se at 3.24 to 3.73 Å", "Mn": "4 Se (1 at 2.41, 2 at 2.46 and 1 at 2.53 Å) [MnSe₄ tetrahedron, angles 102 to 123°]", "Sb": "6 Se (5 at 2.61 to 2.97 and 1 at 3.33 Å)", "Se1": "2 Mn at 2.46 Å (123° apart), 1 Sb at 3.33 Å and 2 Ba at 3.52 and 3.73 Å", "Se2": "2 Sb at 2.85 Å (99° apart) and 3 Ba (1 at 3.27 and 2 at 3.31 Å)", "Se3": "1 Mn at 2.53 Å, 2 Sb at 2.97 Å and 3 Ba (2 at 3.47 and 1 at 3.53 Å)", "Se4": "1 Sb at 2.61 Å and 4 Ba (2 at 3.26 and 2 at 3.28 Å)", "Se5": "1 Mn at 2.41 Å and 4 Ba (2 at 3.24 and 2 at 3.26 Å)"}, "shortest_distances_of_other_pairs_Å": {"Mn–Sb": 3.82, "Ba–Mn": 3.92}, "lowest_mixture_of_other_formulas": [{"formula": "Ba4Sb4Se11", "space_group": "Pnnm", "share_of_atoms": 0.528, "formation_energy_eV_per_atom": -1.224, "structure_is_from": "the Materials Project"}, {"formula": "Ba2MnSe3", "space_group": "Pnma", "share_of_atoms": 0.333, "formation_energy_eV_per_atom": -1.942, "structure_is_from": "the Materials Project"}, {"formula": "MnSe2", "space_group": "P-3m1", "share_of_atoms": 0.083, "formation_energy_eV_per_atom": -0.685, "structure_is_by_analogy": true}, {"formula": "MnSe", "space_group": "P6_3/mmc", "share_of_atoms": 0.056, "formation_energy_eV_per_atom": -0.93, "structure_is_from": "the Materials Project"}], "energy_above_that_mixture_meV_per_atom": 52}, "notes_on_the_results": {"notes": ["Through its 8 Se, Ba1 shares faces with 3 Ba, edges with 3 Ba, 2 Mn and 3 Sb, and corners with 4 Ba, 2 Mn and 3 Sb. Through its 8 Se, Ba2 shares faces with 3 Ba, edges with 3 Ba, 2 Mn and 3 Sb, and corners with 4 Ba, 1 Mn and 3 Sb. Through its 4 Se, Mn shares edges with 4 Ba and 2 Sb, and corners with 3 Ba and 2 Mn (Mn–Se–Mn 123°). Through its 6 Se, Sb shares edges with 6 Ba, 2 Mn and 2 Sb, and corners with 6 Ba.", "The formation energy is relative to bcc Ba, antiferromagnetic δ-Mn (lower in r²SCAN+rVV10 than its usual form), rhombohedral Sb and trigonal Se.", "The MnSe₂ in the mixture lies 50 meV per atom below a measured form, which is in space group Pa-3 (COD 1010097)."], "on_the_method": {"known_error": "On compounds with a large volume per atom in our tests, it missed measured formation enthalpies by 0.06 eV per atom and volumes by 1.7% on average. Its competing phases and elements may have used any of our builds. Put on one zero, their energies agreed within 0.13 meV per atom in nine of ten, but about one magnetic run in fifty ended in another state."}}, "run_times": {"relaxation_and_ground_state": ["The learned potential PET-OMat, first guess at the structure, which DFT may not use (18 atoms): 13 s on 4 vCPUs (AMD EPYC).", "r²SCAN+rVV10 single point (18 atoms, 20 k-points, spin-polarised): 53 s on 4 vCPUs (AMD EPYC).", "r²SCAN+rVV10 single point, 18 runs (spin-polarised): from 31 s (18 atoms, 120 k-points, light settings) to 6.3 min (72 atoms, 80 k-points) on 16 vCPUs (AMD EPYC), summing to 26 min.", "r²SCAN+rVV10 relaxation (18 atoms, 80 k-points, spin-polarised, 7 steps): 82 s on 16 vCPUs (AMD EPYC).", "r²SCAN+rVV10 single point with band energies, 3 runs (18 atoms, 320 k-points, spin-polarised): from 95 s (bands at 15 k-points) to 2.5 min (bands at 99 k-points) on 16 vCPUs (AMD EPYC), summing to 5.9 min.", "r²SCAN+rVV10 single point with density of states (18 atoms, 60 k-points, 480-point k-mesh for the density of states, spin-polarised): 93 s on 16 vCPUs (AMD EPYC).", "r²SCAN+rVV10+SOC single point with density of states (18 atoms, 60 k-points, 480-point k-mesh for the density of states): 2.9 min on 16 vCPUs (AMD EPYC).", "Together these used 10 vCPU-hours."]}}